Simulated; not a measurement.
{"material": "amorphous SiO₂/largely crystalline HfO₂ with an oxide layer of Ba, at 3.6×10¹⁴ cations/cm²", "family": "thinner and thicker dipole layers between amorphous silica and largely crystalline hafnia", "design": {"dopant": "Ba", "codopant": null, "share": 50, "cations": 4}, "added_cations_1e14_per_cm2": {"Ba": 3.63}, "method": "Learned potentials made this structure. NEP89 quenched the two films, and PET-MAD relaxed them, and then, with every mass set to 25 u, melted the middle of the stack at 5000 K, held it at 3200 K for 4.5 ps, cooled it to 1400 K in 9 ps and then to 100 K, and relaxed it. r²SCAN at 500 eV (PAW, Γ point, dipole correction) then relaxed it for up to 12 steps, towards 0.12 eV/Å. Atoms tagged 0 stayed where the potentials put them, and those tagged 2 moved as one body. The undoped stacks' and crystalline oxides' values were calculated beforehand in the DFT code, with the same PAW files. A threshold shift is the vacuum step of a blank, which is the same stack with a layer of HfO₂, less this stack's. The blank's layer has as many cations as this one. What HSE06 adds to the blank is taken from a blank with eight. No cell was tested for whether bonds still join the silica to the hafnia.", "check_against_measurements": "At this dose the method failed its check. With La, Al and Y, mean shifts from the blank were 0.165 V off, where predicting no shift gives 0.166, though the three came out in the measured order. From the stack with no layer, which wasn't the check's zero, they were 0.05 V off. The measured values were interpolated or scaled from other doses, and the other elements and quantities are unchecked at this one. No measured shift was compared for Ba.", "limits": "There is no silicon channel, gate metal or fixed charge, and the layer was put at the interface by hand. The potentials have no explicit long-range electrostatics. PET-MAD's energies favour large dipoles more than r²SCAN's do, so it probably exaggerates differences between layers. The slab's free faces can set its gap. The melt's height is fixed by an assumed volume for each oxide, which the added thickness mostly repeats.", "note": "This is one small glass. Its step scatters from glass to glass by 0.6 to 1.2 V, depending on the layer, so only the mean of many is a prediction. A state's shares are as the DFT code divides it among the atoms, and another division would give other shares.", "zero_of_the_shifts": "The blank only adds HfO₂ to HfO₂, which should shift nothing, yet its vacuum step lies 0.21 ± 0.05 V from that of the stack with no layer, for an unknown cause. So the zero of these shifts is unsure by about that much, and those from the blank were mostly more negative than the measured ones.", "threshold_shift_of_all_cells_V": {"mean": -0.871, "standard_error": 0.087, "cells": 127, "mean_from_the_stack_with_no_layer": -0.658}, "r2SCAN": {"vacuum_step_hafnia_less_silica_eV": -0.035, "slab_gap_eV": 4.176, "highest_filled_state_shares": {"O": 0.96, "Si": 0.0, "Hf": 0.04, "Ba": 0.0}, "lowest_empty_state_shares": {"O": 0.72, "Si": 0.18, "Hf": 0.04, "Ba": 0.05}, "threshold_shift_V": -1.58, "largest_force_left_eV_per_angstrom": 0.576, "dopants": {"Ba": {"effective_coordination_number": 4.84, "oxygen_bond_angstrom": 2.664, "share_of_its_oxygens_on_Si": 0.65, "share_of_its_oxygens_on_Hf": 0.53}}, "Si_O_Si_bridges": 43, "oxygens_on_one_Si": 11, "O_O_bonds": 0}, "structure_from_the_learned_potentials": {"cell_angstrom": [10.5, 10.5, 28.0], "elements": "O O Si O O O O Si O O O Si O O O Si O Si Si O O O O O O O Si O Si Si O O O Si O O Si O Si O Si O O O O Si O O Si O Si O O O O Si O O Si O O Si Si O O Si Si O Si Si O O O O Hf O O O O O O O O O Hf Hf O Hf Hf O O Hf O Hf O O O Hf O Hf Hf O O O O O O Hf Hf O O O Hf Hf O O Hf O Hf O O Hf O O O Hf O O O O Hf Hf O Hf O O O Hf O O O O Hf Hf O Ba Ba O Ba Ba O O", "tags": "10001001100001100100101100100110101011111001100111110011100001001111001122121112221222121112211211212121222122111212121122221221111222112111212111111111", "positions_angstrom": [[6.32, 9.017, 9.901], [10.329, 9.98, 5.422], [3.38, 1.358, 6.125], [6.757, 5.049, 8.319], [0.919, 9.323, 9.744], [6.169, 8.656, 5.622], [4.841, 9.188, 7.804], [2.076, 9.428, 10.849], [6.739, 2.605, 15.461], [3.032, 5.545, 5.197], [8.821, 7.913, 5.498], [7.364, 7.682, 6.165], [7.902, 3.769, 6.35], [8.32, 7.231, 10.154], [2.9, 2.32, 10.174], [0.332, 0.782, 6.24], [10.494, 8.426, 7.53], [4.098, 2.099, 9.137], [10.331, 9.633, 8.619], [9.469, 2.91, 8.346], [9.136, 4.627, 10.413], [4.723, 3.605, 8.946], [5.521, 5.62, 10.587], [5.069, 0.826, 9.547], [10.488, 4.592, 6.642], [1.016, 7.548, 5.231], [10.174, 3.605, 9.667], [3.54, 8.05, 5.859], [9.413, 3.357, 6.785], [5.982, 5.692, 12.185], [6.65, 3.278, 10.639], [0.295, 0.471, 7.844], [0.362, 2.523, 10.669], [10.304, 8.426, 5.9], [5.111, 6.794, 12.966], [1.853, 0.997, 5.804], [0.265, 7.842, 12.644], [7.603, 5.943, 12.218], [1.267, 6.311, 15.303], [5.529, 1.514, 12.538], [1.804, 1.985, 11.339], [9.912, 2.078, 5.918], [6.963, 6.157, 5.862], [7.794, 2.792, 13.026], [0.879, 4.61, 9.134], [3.625, 4.202, 5.963], [1.872, 6.428, 7.362], [1.724, 8.227, 11.904], [7.712, 8.408, 9.232], [3.59, 9.246, 10.213], [5.985, 4.371, 9.613], [1.902, 0.364, 11.58], [3.558, 1.579, 7.732], [3.666, 2.724, 5.273], [2.174, 2.745, 12.673], [4.91, 9.714, 9.342], [10.251, 6.488, 11.824], [4.324, 0.111, 5.658], [2.386, 6.914, 5.878], [5.187, 4.408, 6.33], [7.48, 7.823, 7.765], [8.838, 6.046, 11.147], [4.714, 9.126, 6.203], [2.556, 3.998, 7.186], [0.694, 7.345, 14.121], [6.367, 2.835, 12.248], [8.008, 2.104, 14.533], [0.223, 5.086, 15.296], [6.7, 4.818, 6.707], [1.29, 4.928, 7.598], [5.563, 4.224, 12.778], [8.808, 9.623, 9.199], [6.425, 5.817, 22.739], [1.175, 8.571, 20.978], [2.937, 3.412, 17.652], [1.166, 5.844, 20.787], [1.41, 10.101, 17.047], [6.586, 1.861, 18.505], [9.685, 1.865, 18.059], [4.678, 8.573, 20.967], [4.677, 0.598, 20.782], [6.425, 0.567, 22.734], [9.66, 8.955, 12.763], [2.922, 5.819, 22.733], [9.927, 9.691, 21.276], [8.173, 1.854, 22.371], [6.345, 4.652, 19.107], [8.174, 7.103, 22.369], [1.053, 0.858, 18.534], [1.38, 2.317, 16.879], [9.982, 10.068, 19.191], [4.675, 1.856, 22.365], [4.673, 3.322, 20.976], [4.647, 0.787, 18.669], [6.231, 8.315, 15.207], [9.924, 8.256, 22.803], [4.641, 9.954, 17.128], [8.247, 0.544, 18.67], [6.422, 8.258, 22.79], [4.658, 6.029, 18.625], [4.674, 7.108, 22.36], [7.987, 9.815, 17.115], [6.422, 3.008, 22.8], [2.85, 1.926, 18.995], [1.17, 3.319, 20.976], [9.922, 5.814, 22.739], [8.18, 8.568, 20.978], [4.426, 7.374, 14.911], [9.92, 4.438, 21.269], [9.921, 3.006, 22.796], [2.815, 7.214, 18.797], [9.962, 4.672, 19.173], [8.251, 5.773, 18.67], [2.921, 4.439, 21.269], [9.702, 7.064, 18.272], [2.928, 8.258, 22.79], [2.861, 8.725, 17.36], [9.928, 0.566, 22.748], [10.187, 3.582, 16.707], [3.148, 4.662, 19.216], [2.922, 3.007, 22.796], [2.928, 9.691, 21.265], [8.18, 0.592, 20.791], [4.676, 5.843, 20.783], [6.617, 7.084, 18.32], [1.173, 1.855, 22.368], [2.929, 0.567, 22.732], [3.305, 8.895, 15.068], [9.407, 2.59, 15.191], [6.336, 9.886, 19.133], [6.305, 3.394, 17.256], [6.424, 4.44, 21.27], [8.171, 3.315, 20.976], [1.171, 7.105, 22.367], [8.191, 4.377, 17.162], [1.368, 4.743, 17.418], [8.172, 5.842, 20.787], [0.974, 6.219, 18.656], [4.656, 4.665, 17.099], [2.984, 9.905, 19.102], [1.17, 0.596, 20.787], [2.801, 5.973, 14.762], [6.431, 9.691, 21.265], [6.314, 8.742, 17.215], [1.38, 7.281, 16.631], [2.576, 5.143, 12.306], [9.949, 9.535, 15.506], [4.488, 7.34, 16.942], [7.116, 9.48, 12.772], [4.018, 1.064, 14.661], [4.488, 2.155, 17.043], [8.026, 0.507, 14.385]]}, "structure_after_r2SCAN": {"cell_angstrom": [10.5, 10.5, 28.0], "elements": "O O Si O O O O Si O O O Si O O O Si O Si Si O O O O O O O Si O Si Si O O O Si O O Si O Si O Si O O O O Si O O Si O Si O O O O Si O O Si O O Si Si O O Si Si O Si Si O O O O Hf O O O O O O O O O Hf Hf O Hf Hf O O Hf O Hf O O O Hf O Hf Hf O O O O O O Hf Hf O O O Hf Hf O O Hf O Hf O O Hf O O O Hf O O O O Hf Hf O Hf O O O Hf O O O O Hf Hf O Ba Ba O Ba Ba O O", "tags": "10001001100001100100101100100110101011111001100111110011100001001111001122121112221222121112211211212121222122111212121122221221111222112111212111111111", "positions_angstrom": [[6.348, 9.007, 9.889], [10.329, 9.98, 5.422], [3.38, 1.358, 6.125], [6.757, 5.049, 8.319], [0.958, 9.332, 9.696], [6.169, 8.656, 5.622], [4.841, 9.188, 7.804], [2.104, 9.421, 10.814], [7.135, 3.024, 15.276], [3.032, 5.545, 5.197], [8.821, 7.913, 5.498], [7.364, 7.682, 6.165], [7.902, 3.769, 6.35], [8.428, 7.243, 10.104], [2.919, 2.26, 10.153], [0.332, 0.782, 6.24], [10.494, 8.426, 7.53], [4.129, 2.091, 9.132], [10.331, 9.633, 8.619], [9.469, 2.91, 8.346], [9.213, 4.666, 10.434], [4.723, 3.605, 8.946], [5.536, 5.7, 10.514], [5.126, 0.831, 9.517], [10.488, 4.592, 6.642], [1.016, 7.548, 5.231], [10.188, 3.612, 9.667], [3.54, 8.05, 5.859], [9.413, 3.357, 6.785], [5.998, 5.82, 12.101], [6.699, 3.356, 10.572], [0.295, 0.471, 7.844], [0.38, 2.523, 10.658], [10.304, 8.426, 5.9], [5.257, 7.028, 12.82], [1.853, 0.997, 5.804], [0.329, 7.944, 12.649], [7.626, 5.998, 12.163], [1.587, 6.625, 15.372], [5.767, 1.663, 12.556], [1.818, 1.961, 11.311], [9.912, 2.078, 5.918], [6.963, 6.157, 5.862], [8.008, 3.132, 12.821], [0.894, 4.599, 9.122], [3.625, 4.202, 5.963], [1.872, 6.428, 7.362], [1.762, 8.197, 11.814], [7.737, 8.4, 9.232], [3.621, 9.279, 10.194], [5.966, 4.417, 9.596], [1.886, 0.345, 11.552], [3.558, 1.579, 7.732], [3.666, 2.724, 5.273], [2.212, 2.69, 12.657], [4.946, 9.715, 9.338], [10.252, 6.533, 11.931], [4.324, 0.111, 5.658], [2.386, 6.914, 5.878], [5.187, 4.408, 6.33], [7.48, 7.823, 7.765], [8.889, 6.088, 11.159], [4.714, 9.126, 6.203], [2.556, 3.998, 7.186], [0.846, 7.662, 14.15], [6.508, 3.025, 12.199], [8.347, 2.489, 14.311], [0.632, 5.344, 14.846], [6.7, 4.818, 6.707], [1.29, 4.928, 7.598], [5.619, 4.354, 12.727], [8.81, 9.641, 9.191], [6.754, 6.457, 22.369], [1.504, 9.211, 20.608], [3.287, 4.067, 17.288], [1.496, 6.483, 20.417], [1.814, 10.83, 16.646], [6.896, 2.474, 18.168], [9.975, 2.462, 17.708], [5.008, 9.213, 20.596], [5.007, 1.238, 20.412], [6.755, 1.207, 22.364], [9.767, 9.109, 12.625], [3.252, 6.458, 22.363], [10.257, 10.331, 20.906], [8.503, 2.494, 22.001], [6.684, 5.273, 18.756], [8.503, 7.742, 21.998], [1.394, 1.501, 18.19], [1.686, 3.05, 16.627], [10.328, 10.692, 18.81], [5.004, 2.495, 21.995], [5.003, 3.961, 20.606], [4.972, 1.423, 18.301], [6.476, 8.788, 14.89], [10.254, 8.895, 22.433], [4.941, 10.598, 16.75], [8.563, 1.116, 18.295], [6.752, 8.898, 22.42], [4.995, 6.677, 18.287], [5.004, 7.748, 21.99], [8.309, 10.365, 16.761], [6.752, 3.648, 22.43], [3.198, 2.598, 18.643], [1.5, 3.958, 20.605], [10.251, 6.454, 22.369], [8.51, 9.208, 20.608], [4.64, 7.798, 14.657], [10.25, 5.077, 20.898], [10.251, 3.646, 22.426], [3.147, 7.882, 18.536], [10.357, 5.286, 18.725], [8.564, 6.408, 18.312], [3.251, 5.079, 20.898], [10.009, 7.73, 18.035], [3.258, 8.897, 22.42], [3.154, 9.35, 17.038], [10.258, 1.205, 22.378], [10.422, 4.141, 16.376], [3.366, 5.345, 18.822], [3.252, 3.647, 22.426], [3.257, 10.33, 20.895], [8.51, 1.232, 20.42], [5.005, 6.482, 20.413], [6.951, 7.693, 17.941], [1.502, 2.494, 21.998], [3.259, 1.206, 22.362], [3.559, 9.363, 14.749], [9.735, 3.054, 14.91], [6.64, 10.5, 18.759], [6.632, 3.997, 16.914], [6.754, 5.079, 20.9], [8.501, 3.954, 20.606], [1.501, 7.744, 21.997], [8.494, 5.043, 16.774], [1.732, 5.62, 16.847], [8.502, 6.482, 20.417], [1.305, 6.911, 18.355], [5.011, 5.326, 16.76], [3.282, 10.57, 18.744], [1.5, 1.236, 20.417], [3.089, 6.418, 14.673], [6.761, 10.33, 20.895], [6.604, 9.358, 16.844], [1.645, 7.962, 16.432], [2.054, 5.182, 12.601], [10.35, 10.036, 15.217], [4.775, 7.985, 16.681], [7.305, 9.857, 12.649], [3.901, 1.479, 14.393], [4.789, 2.817, 16.692], [8.453, 0.914, 14.114]]}, "run_times": ["melt and quench of 2 cells with the learned potential PET-MAD, 64 runs (152 atoms): 2,449 to 5,325 s each on 4 vCPUs (AMD EPYC, Intel Xeon).", "r²SCAN relaxation, 127 runs (152 atoms): 85 to 1,193 s each on 16 vCPUs (AMD EPYC, Intel Xeon).", "HSE06 single point, 4 runs (152 atoms): 328 to 542 s each on 16 vCPUs (AMD EPYC)."]}